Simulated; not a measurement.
{"formula": "Ba2MnSe3", "space_group": "Cmcm", "property": "Bader charges", "method": {"name": "r²SCAN+rVV10, with Bader's analysis of the density", "program": "our DFT code", "known_error": "In our tests on over 100 crystals, our DFT code's and VASP's mean charges of an element differed by 0.01 e in the median, and by about 0.3 e at most, in perchlorates, where our DFT code's match a calculation with all the electrons."}, "notes": ["A Bader charge is not an oxidation state: in a salt it's usually smaller, and in an alloy it also counts how the atoms share the space.", "Our own script averages the atoms' charges, and gives any maximum of the density on a bond between two like atoms of a non-metal or metalloid to those atoms.", "The remaining notes are on the crystal's structure and ground state.", "Without a U, the gap in r²SCAN+rVV10 of a compound with moments on an open d shell can be several times too narrow.", "r²SCAN+rVV10 can choose the wrong magnetic order, or give one to a crystal that really has none."], "structure": {"cell": {"a": 4.423, "b": 13.909, "c": 12.553}, "sites": [["Ba", "4a", 0, 0, 0], ["Ba", "4c", 0, 0.2519, 0.25], ["Mn", "4c", 0, 0.5361, 0.25], ["Se", "4c", 0, 0.9346, 0.25], ["Se", "8f", 0, 0.3535, 0.5933]], "relaxed_in": "r²SCAN+rVV10", "starting_structure": "a calculated one from the Open Quantum Materials Database"}, "values": {"mean_charges_e": {"Ba": 1.45, "Mn": 0.99, "Se": -1.3}, "mean_basin_volumes_Å3": {"Ba": 28.4, "Mn": 15.4, "Se": 40.3}}, "ground_state": {"method": "r²SCAN+rVV10", "program": "our DFT code", "energy_above_hull_meV_per_atom": 79, "magnetic_order": "antiferromagnetic"}, "notes_on_the_results": {"notes": ["The remaining notes are on the crystal's structure and ground state.", "The crystal lies 79 meV per atom above another structure of this formula, a measured one (COD 4344296) in space group Pnma."]}, "run_times": {"this_property": ["Our DFT code, r²SCAN+rVV10 single point with Bader charges (24 atoms, 48 k-points, spin-polarised): 99 s on 16 vCPUs (AMD EPYC)."]}}